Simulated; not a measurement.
{"formula": "V6PtGa", "space_group": "Pm-3", "property": "surface energy and work function", "of": {"face": "(1 1 0)", "terminations": ["2 V, with PtGa at 0.84 Å beneath it as cut", "2 V, with 2 V at 0.85 Å and PtGa at 1.69 Å beneath it as cut"]}, "method": {"name": "r²SCAN on a slab", "program": "dft", "known_error": "In our r²SCAN tests on four faces of Fe and Ni, work functions were 0.25 to 1.0 eV too low, and Fe's mean surface energy matched measurement; other magnets' are untested."}, "notes": ["The slab was started in the crystal's magnetic order, and no other was tried at the face.", "The surface stress is rough: in our test on one face of a metal, it went from 0.8 to 1.9 N/m with the mesh and the thickness.", "The moments are sizes, for each element's outermost atoms, however deep those lie. Each is within a sphere whose radius is about 0.4 of its atom's shortest bond, so a change in that bond at the face changes the value by that alone.", "The cut breaks 43.3 V–V (2.37 to 2.94 Å), 12.4 V–Ga (2.67 to 2.68 Å) and 12.4 V–Pt (2.67 Å) bonds per nm², for the two new faces together.", "The slab's two sides differ, so its energy and stress are their means, and any pair of numbers is in the order of the terminations.", "The slab is bare and stoichiometric. A learned potential (PET-OMat) chose its cut and starting positions, from which r²SCAN relaxed it, with its middle held. A reconstruction may have been missed, and no other thickness was tried.", "The values leave out spin–orbit coupling."], "caution": "The crystal's structure or ground state is in some doubt; see the notes after the results.", "values": {"mean_surface_energy_J_per_m2": 2.72, "work_function_eV": [3.64, 4.12], "mean_tensile_surface_stress_averaged_over_directions_N_per_m": 0.2, "outer_atoms_move_out_from_slab_middle_A": [{"V": -0.16}, {"V": {"least": -0.26, "greatest": -0.14}}], "moment_within_spheres_of_topmost_atoms_μB": [{"V": {"least": 1.28, "greatest": 1.88}}, {"V": {"least": 1.24, "greatest": 1.59}}], "their_moment_within_spheres_in_the_crystal_μB": [{"V": 0.58}, {"V": 0.58}]}, "structure": {"cell": {"a": 4.781}, "sites": [["V", "6f", 0.2484, 0, 0.5], ["Pt", "1a", 0, 0, 0], ["Ga", "1b", 0.5, 0.5, 0.5]], "relaxed_in": "r²SCAN", "starting_structure": "a calculated one from the Open Quantum Materials Database", "slab": {"atoms": 32, "thickness_A": 13.5, "surface_cell": {"a": 4.78, "b": 6.77, "gamma": 90.0}}}, "ground_state": {"method": "r²SCAN", "program": "dft", "energy_above_hull_meV_per_atom": 9, "magnetic_order": "antiferromagnetic", "kind_of_order_is_decided_in_this_method": false}, "notes_on_the_results": {"notes": ["Another cut of this face gives 2.71 J/m².", "The remaining notes are on the crystal's structure and ground state.", "The magnetic order is undecided, since the lowest states are too close to rank with confidence. DFT often gives a metal weak moments that the real one lacks, so this one's may not be real.", "In its magnetic order, a distortion strains the crystal by up to 0.2%, which is averaged out in the structure that is given."]}, "run_times": {"this_property": ["The learned potential PET-OMat, first guess at the structure, which DFT may not use (8 atoms): 18 s on 4 vCPUs (Intel Xeon).", "The learned potential PET-OMat, screening and relaxations of candidate slabs, 3 runs (at most 96 atoms): from 53 s (1 face) to 2.2 min (9 faces) on 16 vCPUs, summing to 4.1 min.", "r²SCAN relaxation in a fixed cell, 6 runs (spin-polarised, cell with vacuum): from 9.1 min (24 atoms, 64 k-points, 7 steps) to 71 min (64 atoms, 24 k-points, 11 steps) on 16 vCPUs, summing to 2.4 h.", "r²SCAN single point, 12 runs (spin-polarised): from 25 s (8 atoms, 1,536 k-points) to 22 min (64 atoms, 40 k-points, cell with vacuum) on 16 vCPUs, summing to 95 min.", "Together these used 64 vCPU-hours.", "These runs were for 6 cuts of its faces together."]}}